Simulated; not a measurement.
{"what": "Modifying a surface, as before an etch: added S, on bare Si(111), with adatoms and rest atoms (2×2)", "coverage": "24 S atoms in the cell, which is 15.6 per nm², or 2 for each (1×1) cell of the unreconstructed face", "series": "The coverage changes, through 1, 3, 6, 12, 18 and 24 in the cell.", "method": "Plane-wave PAW DFT in our DFT code, with a smooth cutoff centred on 570 eV, a Γ-centred 3×3 mesh, a dipole correction, and Gaussian smearing of 0.02 eV, extrapolated to zero. Slabs and gases were relaxed in r²SCAN+rVV10. RPBE, rev-vdW-DF2 and HSE06 are single points on the r²SCAN+rVV10 structures and lattice, and of those only rev-vdW-DF2 has dispersion. The cell keeps the untreated lattice, so a modified layer can be strained. Energies have no zero-point, thermal or spin–orbit terms, and none is a barrier. Each slab's energy had a search for lower electronic states, spin-polarised ones included (a lighter one in HSE06). Each gas is the lowest of a few shapes, in each functional's own lowest spin, which needn't be the measured ground state.", "starting_surface": "H₁₂Si₇₅, over 153.5 Å². The slab was cut from the bulk crystal, with 3 bilayers, adatoms on T4 sites and an H-capped back. The lowest bilayer and its H are held. The (2×2) pattern is a model of the real face's larger 7×7 reconstruction.", "search": "Basin hopping with short anneals, on the learned potentials PET-MAD-XS and PET-MAD-S (1.6), which have no spin, tried 22,221 structures, with the added atoms on the surface, in its bonds and beneath it. From the lowest, 200 more were tried on another learned potential. The lowest structures at a neighbouring coverage (after a further search) were also tried here, first on a learned potential. The surface's own atoms could move, but none was added or lost. A structure didn't count if a molecule had come off, if two like added atoms had bonded, if one lay among the held atoms, or if it stood over 6 Å above the starting top. DFT calculated 16 of them and relaxed 3, with PET-MAD-S choosing the optimiser's steps. The lowest in this cell needn't be the real surface's form, nor one that it can reach.", "known_errors": "This kind's check against measurements passed for structures, and missed for energies and levels. In r²SCAN+rVV10, 25 bond lengths of adatoms on metals, Si and Ge were off by a mean 1.3% (0.03 Å), and the commonest site was right in all 30 layers, though for I on Ni(100) the lowest structure was a rebuilt one, and not the measured overlayer. It overbound H, O, Cl and I on metals by a mean 12% of the bond to the free atom (0.41 eV in 14 cases, against a mark of 8%), and by 28% in the four with a halogen. On those 14, rev-vdW-DF2 erred by 12% and RPBE by 5%. They take the lowest calculated coverage, which can be below the measured one. In r²SCAN+rVV10, eight changes of a work function, ionisation energy or electron affinity were off by a mean 38% (0.51 eV, against a mark of 25%), and 11 of 12 measured signs were right. The largest error was 87% (2.6 eV), for O on diamond, where the search found a rebuilt layer that the real surface needn't have. No binding energy was checked on a semiconductor. Against nine measured enthalpies of reactions among main-group gases, the bare electronic energies were off by a mean 2% (0.16 eV) in r²SCAN+rVV10, 8% in RPBE, 5% in rev-vdW-DF2 and 2% in HSE06. Against four of tungsten's fluorides, which also lack spin–orbit coupling, r²SCAN+rVV10 overbound by a mean 7% (0.9 eV). Removal energies haven't been checked against measurements, and aren't etch rates. They can jump by several eV between coverages, with how well the hole heals. Of about 1,600 whose remaining atoms another calculation also reached, a fifth were over 10% lower with the rest in its lowest known form. RPBE's removal energies can be far below the others'. In one test each on Si, TiN and HfO₂, relaxing the slabs in RPBE at its own volume raised them by 1, 5 and 19% (up to 0.65 eV), which closed under a fifth of that difference. A second search, twice as hard and from another seed, ended over 0.05 eV a cell above or below the first in 3 of 78 plain overlayers, and in 33 of 76 rebuilt layers. Those 33 differed by a median 3% of the mean reaction energy (0.04 eV), and four by over 10%. On the same structures and one k-point, VASP differed from our DFT code by a mean 0.7% in both 173 reaction energies (0.01 eV) and 100 removal energies (0.03 eV). Lower structures can still have been missed. A rebuilt layer's shift of levels depends on the structure that its search ended in, which all the methods share. In 76 such layers a second search moved it by a mean 22% (0.24 eV) in r²SCAN+rVV10, and by up to 2 eV, with a change of sign. It moved 78 plain overlayers' shifts by a mean 4%, and seven of those by 0.05 to 0.5 eV.", "lowest_structure_in_r²SCAN+rVV10": "Back bonds broken in the cell: 32. Added atoms that lie beneath a neighbour: 10. Atoms other than H, N, O, S and halogens that lie over 1.2 Å from the starting places that they best match: 15 Si (up to 5.1 Å; 9 lifted by over 1.5 Å, and at most 4.4). With so many moved, another matching of the atoms could give far fewer broken and new bonds. New bonds among the surface's own atoms: 8 Si–Si.", "reaction_energies_eV (negative is downhill)": [{"reaction": "1/2 S₂(g) → S(surface)", "mean_from_the_starting_surface": {"r²SCAN+rVV10": -2.01, "RPBE": -1.53, "rev-vdW-DF2": -1.93, "HSE06": -1.87}, "methods_on_its_sign": "they agree", "mean_from_18_to_24_in_the_cell": {"r²SCAN+rVV10": -1.55, "RPBE": -1.03, "rev-vdW-DF2": -1.51, "HSE06": -1.36}}, {"reaction": "S(g) → S(surface)", "mean_from_the_starting_surface": {"r²SCAN+rVV10": -4.43, "RPBE": -3.87, "rev-vdW-DF2": -4.39, "HSE06": -4.2}, "methods_on_its_sign": "they agree"}, {"reaction": "H₂S(g) → S(surface) + H₂(g)", "mean_from_the_starting_surface": {"r²SCAN+rVV10": -1.19, "RPBE": -0.76, "rev-vdW-DF2": -1.16, "HSE06": -0.93}, "methods_on_its_sign": "they agree"}], "taking_off_an_atom": {"about": "The energy to take one atom of the surface into the gas, alone or with ligands from within 5 Å. PET-MAD-S ranked up to 12 unlike atoms that have enough within that reach, mostly with only their own and the nearest others, and DFT relaxed what the easiest of those left behind. That had no further search, so each value is an upper bound on its reaction's energy in this cell. A lone atom was taken from a modified site. Bonds and moves are net changes, since a like atom can drop into the hole. Only these products were tried.", "from_this_surface": [{"leaves_as": "Si(g)", "its_unpaired_electrons_in_r²SCAN+rVV10": 2, "energy_eV": {"r²SCAN+rVV10": 5.85, "RPBE": 5.23, "rev-vdW-DF2": 5.63, "HSE06": 5.6}, "methods_on_the_sign": "they agree", "bonds_cut": {"Si–Si": 2, "Si–S": 2}, "net_bonds_gained_by_the_rest": {"Si–S": 2}, "atoms_tried": 12, "largest_move_of_the_rest_Å": 1.43}, {"leaves_as": "SiS(g)", "its_unpaired_electrons_in_r²SCAN+rVV10": 0, "energy_eV": {"r²SCAN+rVV10": 3.99, "RPBE": 2.72, "rev-vdW-DF2": 3.56, "HSE06": 3.62}, "methods_on_the_sign": "they agree", "bonds_cut": {"Si–Si": 2, "Si–S": 2}, "net_bonds_gained_by_the_rest": {"Si–Si": 1, "Si–S": 1}, "its_ligands": "It had 1 of its 1 ligand already.", "atoms_tried": 12, "largest_move_of_the_rest_Å": 1.88}], "from_the_starting_surface": [{"leaves_as": "Si(g)", "its_unpaired_electrons_in_r²SCAN+rVV10": 2, "energy_eV": {"r²SCAN+rVV10": 5.23, "RPBE": 4.85, "rev-vdW-DF2": 5.2, "HSE06": 5.11}, "methods_on_the_sign": "they agree", "bonds_cut": {"Si–Si": 4}, "atoms_tried": 5, "largest_move_of_the_rest_Å": 0.53}]}, "the_modified_layer": {"about": "All in r²SCAN+rVV10, as means over each group. For the surface's own atoms, two numbers are the values before and after the modification. Bonds are judged by distance. A back bond joins two of the starting surface's atoms, other than H and terminal groups, and counts as broken once it's 25% longer or another atom has gone into it. ICOHP (more negative for a stronger covalent bond, and not a bond energy) and the bond order ICOBI come from our DFT code's own, still provisional projection, and compare only between bonds of the same elements. Bader's charges are left out where their basins are in doubt. Löwdin's depend on the projection, and show only trends.", "added_atoms": [{"atoms": "14 S, bonded to 2 Si", "height_over_those_Å": 0.92, "Bader_charge_e": -1.32, "Löwdin_charge_e": -0.25, "S–Si": {"length_Å": 2.153, "range_Å": [2.11, 2.19], "ICOHP_eV": -6.37, "ICOBI": 0.91}}, {"atoms": "10 S, bonded to 2 Si, with at least one of those over 0.6 Å above it", "height_over_those_Å": 0.37, "Bader_charge_e": -1.36, "Löwdin_charge_e": -0.27, "S–Si": {"length_Å": 2.157, "range_Å": [2.13, 2.18], "ICOHP_eV": -6.33, "ICOBI": 0.89}}], "lowest_and_highest_added_atom_over_the_starting_top_Å": [-2.33, 3.93], "mean_distance_to_the_nearest_like_added_atom_Å": {"S": 3.31}, "the_surface's_atoms": [{"atoms": "14 Si, bonded to 1 S of the added atoms", "rise_Å": 0.13, "Bader_charge_e": [0.04, 0.64], "change_of_Löwdin_charge_e": 0.2, "back_bonds_an_atom": {"before": 3.9, "kept": 2.8, "broken": 1.1, "new": {"Si": 0.2}}, "kept_back_bonds": {"to": "Si", "length_Å": [2.38, 2.378], "ICOHP_eV": [-5.2, -5.31], "ICOBI": [0.893, 0.881]}}, {"atoms": "1 lifted Si, bonded to 1 S of the added atoms", "rise_Å": 1.75, "Bader_charge_e": [-0.13, null], "change_of_Löwdin_charge_e": 0.13, "back_bonds_an_atom": {"before": 4.0, "kept": 1.0, "broken": 3.0, "new": {"Si": 2.0}}, "kept_back_bonds": {"to": "Si", "length_Å": [2.472, 2.38], "ICOHP_eV": [-4.27, -4.64], "ICOBI": [0.851, 0.805]}}, {"atoms": "5 Si, bonded to 2 S of the added atoms", "rise_Å": 0.56, "Bader_charge_e": [0.04, 1.28], "change_of_Löwdin_charge_e": 0.33, "back_bonds_an_atom": {"before": 4.0, "kept": 1.2, "broken": 2.8, "new": {"Si": 0.8}}, "kept_back_bonds": {"to": "Si", "length_Å": [2.448, 2.381], "ICOHP_eV": [-4.62, -5.13], "ICOBI": [0.87, 0.837]}}, {"atoms": "3 lifted Si, bonded to 2 S of the added atoms", "rise_Å": 3.0, "Bader_charge_e": [-0.25, 1.33], "change_of_Löwdin_charge_e": 0.36, "back_bonds_an_atom": {"before": 4.3, "kept": 2.0, "broken": 2.3}, "kept_back_bonds": {"to": "Si", "length_Å": [2.418, 2.383], "ICOHP_eV": [-4.54, -5.08], "ICOBI": [0.839, 0.82]}}, {"atoms": "3 lifted Si, bonded to 3 S of the added atoms", "rise_Å": 4.08, "Bader_charge_e": [-0.37, null], "change_of_Löwdin_charge_e": 0.57, "back_bonds_an_atom": {"before": 4.7, "kept": 0.3, "broken": 4.3, "new": {"Si": 0.7}}, "kept_back_bonds": {"to": "Si", "length_Å": [2.397, 2.328], "ICOHP_eV": [-2.99, -5.35], "ICOBI": [0.45, 0.828]}}, {"atoms": "2 lifted Si, bonded to 4 S of the added atoms", "rise_Å": 3.64, "Bader_charge_e": [0.2, 2.69], "change_of_Löwdin_charge_e": 0.86, "back_bonds_an_atom": {"before": 3.5, "kept": 0.0, "broken": 3.5}}], "broken_back_bonds_in_the_cell": 32}, "levels_eV": {"about": "The edges are the highest filled and lowest empty levels on the mesh, from the vacuum over the top face. The whole slab's are often states of its untreated back, so the upper half's take only levels with a third or more of their weight above about the starting slab's middle, and can jump by 1 eV or more as a level crosses that share. They are a thin slab's, which may be surface states, and aren't the bulk's ionisation energy or electron affinity.", "edges": {"r²SCAN+rVV10": {"before": {"whole_slab": [-5.07, -4.35], "upper_half": [-5.07, -4.35]}, "after": {"whole_slab": [-5.87, -4.67], "upper_half": [-5.87, -4.67]}}, "HSE06": {"before": {"whole_slab": [-5.21, -4.15], "upper_half": [-5.21, -4.15]}, "after": {"whole_slab": [-6.18, -4.56], "upper_half": [-6.18, -4.56]}}}, "rise_of_the_vacuum_level_over_the_held_atoms'_potential": {"r²SCAN+rVV10": 0.8, "RPBE": 0.76, "rev-vdW-DF2": 0.8, "HSE06": 0.95}}, "other_structures": {"others_that_r²SCAN+rVV10_relaxed_to_within_0.01_to_0.2_eV_a_cell": 1}, "structure": {"about": "Relaxed in r²SCAN+rVV10, in Cartesian Å, and without its 36 deepest atoms.", "cell": [[13.315, 0.0, 0.0], [-6.657, 11.531, 0.0], [0.0, 0.0, 29.0]], "added": ["S 2.85 1.36 15.66", "S 2.48 4.91 15.24", "S -4.69 9.46 15.05", "S 9.23 5.23 14.95", "S 8.18 1.69 14.70", "S 4.13 7.93 14.65", "S 5.40 3.44 13.99", "S -1.74 10.78 13.87", "S 11.33 2.87 13.78", "S 1.62 10.21 13.70", "S 5.13 10.88 13.62", "S -1.48 7.16 13.40", "S -5.07 11.51 12.54", "S 6.85 8.27 12.40", "S 1.76 6.99 12.33", "S 0.70 3.91 12.32", "S 8.24 3.53 12.12", "S 5.64 1.12 11.10", "S -2.24 7.57 9.58", "S -5.44 9.83 9.52", "S 4.30 11.27 9.52", "S 1.23 5.89 9.48", "S 8.32 2.11 9.42", "S 4.36 3.69 9.40"], "others": ["Si 3.32 3.06 14.41", "Si -3.78 11.25 14.25", "Si 9.27 3.35 13.98", "Si 3.25 6.23 13.70", "Si 3.57 9.45 13.24", "Si -3.46 6.34 13.20", "Si -4.46 8.44 13.15", "Si 8.67 0.62 12.86", "Si -2.19 9.06 12.64", "Si 11.00 1.08 12.64", "Si 4.51 4.71 12.47", "Si 2.72 3.17 12.19", "Si 2.85 8.49 11.19", "Si 9.45 5.03 11.15", "Si 2.51 1.15 10.98", "Si 7.64 0.50 10.72", "Si -1.38 9.38 10.46", "Si 11.78 1.53 10.44", "Si 5.38 5.33 10.37", "Si 6.87 8.09 10.28", "Si 0.21 4.15 10.25", "Si 1.02 9.74 10.00", "Si -2.11 3.82 9.92", "Si -2.34 11.50 9.88", "Si 4.60 7.54 9.82", "Si 7.65 5.91 9.81", "Si 0.71 1.94 9.68", "Si 1.11 9.59 7.58", "Si 11.06 3.85 7.52", "Si 4.40 0.06 7.49", "Si 4.42 7.68 7.46", "Si 7.77 5.73 7.45", "Si -2.21 7.72 7.42", "Si 1.05 1.87 7.37", "Si 4.42 11.52 7.37", "Si 7.76 9.57 7.37", "Si 7.79 1.86 7.35", "Si 1.08 5.71 7.34", "Si 4.44 3.87 7.28", "Si -0.03 11.47 6.68", "Si -3.32 5.77 6.66", "Si 3.30 9.59 6.65", "Si 0.01 7.69 6.65", "Si -3.32 9.64 6.64", "Si 6.63 7.63 6.64", "Si -0.06 3.79 6.62", "Si 3.30 1.93 6.62", "Si 6.69 3.81 6.62", "Si 9.99 1.94 6.61", "Si 3.30 5.79 6.60", "Si 6.64 11.48 6.60"]}, "beyond_DFT": {"method": "The RPA is exact exchange and the random-phase approximation's correlation on PBEsol's orbitals, in our DFT code, as single points without spin on the r²SCAN+rVV10 structures, and rSE adds renormalised single excitations. The slabs have one shifted k-point, or 2×2 where that needed a large correction, and 10 Å or more of vacuum, and the response a cutoff of 200 eV, with our DFT code's own corrections for the mesh and that cutoff. A 2×2 mesh moved three such energies by at most 2%, and six with large corrections by 1 to 22% (about 0.02 eV at most). 400 eV moved three on Si(100) by about 1%. These values haven't been checked against measurements.", "k_mesh": "1×1", "reaction": "H₂S(g) → S(surface) + H₂(g)", "mean_from_the_starting_surface_eV": {"RPA": -1.14, "RPA+rSE": -1.29}}, "run_times": ["r²SCAN+rVV10 relaxation of the starting surface in our DFT code, with other functionals' single points (87 atoms): 509 s on 16 vCPUs (AMD EPYC).", "r²SCAN+rVV10 relaxations of a gas in our DFT code, with other functionals' single points, 6 runs (1 to 3 atoms): 29 to 671 s each on 8 vCPUs (AMD EPYC).", "relaxations with the treatment undone, on the learned potential PET-MAD-S (1.6): 37 s on 16 vCPUs (AMD EPYC 9755).", "r²SCAN+rVV10 relaxations of the surfaces that products leave behind, in our DFT code, with other functionals' single points, 2 runs (86 to 110 atoms): 1,273 to 2,245 s each on 16 vCPUs (AMD EPYC, Intel Xeon).", "HSE06 single points in our DFT code, from r²SCAN+rVV10's states, 2 runs (87 to 111 atoms): 68 to 113 s each on one H100.", "basin hopping on the learned potentials PET-MAD-XS and PET-MAD-S (1.6), 4 runs (111 atoms): 2,326 to 4,196 s each on 16 vCPUs (AMD EPYC, Intel Xeon).", "random changes to structures, with no calculation: 7 s on 4 vCPUs (AMD EPYC).", "relaxations with a learned potential, and not DFT, 3 runs (111 atoms): 2 to 22 s each on one shared H100.", "r²SCAN+rVV10 relaxations of a coverage's candidates in our DFT code, with other functionals' single points (111 atoms): 1,424 s on 16 vCPUs (AMD EPYC).", "the RPA on PBEsol's orbitals, in our DFT code, 4 runs (2 to 111 atoms): 11 to 98 s each on one H100."]}